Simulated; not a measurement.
{"formula": "C13H22O2", "space_group": "P2_1", "property": "relaxed structure and formation energy", "method": {"name": "r²SCAN+rVV10", "program": "dft", "known_error": "On molecular and organic crystals with hydrogen in our tests, none with a Hubbard U, it put 14 formation energies 0.1 eV per atom below their measured enthalpies, and made volumes 5% too small, on average. Its competing phases and elements may have used any of our builds. Put on one zero, their energies agreed within 0.13 meV per atom in nine of ten, but about one magnetic run in fifty ended in another state."}, "notes": ["The hull is built from a list of measured and predicted phases of these elements, in the same method. Most of those were relaxed by a learned potential and then loosely by DFT, which in a few left the potential's cell as it was.", "The formation energy leaves out zero-point energy, which matters with so much hydrogen.", "The cohesive energy is relative to free atoms, and not to free molecules.", "An organic compound can lie far above the hull and still keep, since its bonds change only over high barriers.", "The groups are judged by their atoms' distances, and leave out bonds to metals.", "A label such as C1 counts that element's sites, in the structure's order.", "The formation energy is relative to graphite, H₂ molecules and O₂ molecules.", "Our list of phases has no other structure of this formula, so none was compared.", "In a crystal of molecules, the gap in r²SCAN+rVV10 was typically 35 to 45% narrower than by G₀W₀ in our tests."], "values": {"formation_energy_eV_per_atom": -0.221, "energy_above_hull_meV_per_atom": 109, "cohesive_energy_eV_per_atom": 4.47, "band_gap_eV": 4.99, "gap_is_direct": true, "least_direct_gap_eV": 4.99, "density_g_per_cm3": 1.24, "volume_Å3_per_atom": 7.62, "magnetic_order": "none", "covalent_groups_of_non_metals_per_formula_unit": {"C13H22O2": 1}, "dimensions_of_bonding": 0, "is_polar": true, "nearest_neighbours_Å": {"H–O": 0.99, "C–H": 1.08, "C–C": 1.33}, "neighbours": {"C1 and C2": "1 H at 1.09 to 1.10 Å, 1 O at 1.42 to 1.43 Å and 2 C at 1.53 to 1.55 Å", "C3, C5, C7, C8, C10, C11 and C13": "2 H at 1.09 to 1.10 Å (106 to 107° apart) and 2 C at 1.52 to 1.54 Å (C–C–C 110 to 114°)", "C4": "1 H at 1.10 Å and 3 C (1 at 1.50, 1 at 1.54 and 1 at 1.56 Å)", "C6": "4 C (2 at 1.54, 1 at 1.55 and 1 at 1.56 Å)", "C9": "1 H at 1.09 Å and 2 C at 1.33 and 1.50 Å (C–C–C 124°)", "C12": "2 H at 1.08 and 1.09 Å (117° apart) and 1 C at 1.33 Å", "H1, H4, H5, H6, H7, H8, H9, H10, H11, H12, H13, H14, H15, H16, H17, H18, H19, H20, H21 and H22": "1 C at 1.08 to 1.10 Å", "H2 and H3": "1 O at 0.99 Å, facing 1 O at 1.67 to 1.69 Å (O–H···O 170 to 178°)", "O1 and O2": "1 H at 0.99 Å and 1 C at 1.42 to 1.43 Å"}, "lowest_mixture_of_other_formulas": [{"formula": "CH4", "space_group": "I-43m", "share_of_atoms": 0.608, "formation_energy_eV_per_atom": -0.258, "structure_is_from": "the Materials Project"}, {"formula": "C", "share_of_atoms": 0.23}, {"formula": "H2O", "space_group": "R-3", "share_of_atoms": 0.162, "formation_energy_eV_per_atom": -1.067, "structure_is_from": "the Materials Project"}], "energy_above_that_mixture_meV_per_atom": 109}, "structure": {"cell": {"a": 7.819, "b": 7.117, "c": 10.13, "beta": 90.27}, "sites": [["C", "2a", 0.0061, 0, 0.2023], ["C", "2a", 0.0255, 0.0969, 0.7371], ["C", "2a", 0.1428, 0.6996, 0.2884], ["C", "2a", 0.1607, 0.3912, 0.8263], ["C", "2a", 0.1611, 0.87, 0.1982], ["C", "2a", 0.1824, 0.2284, 0.7243], ["C", "2a", 0.1958, 0.3066, 0.5826], ["C", "2a", 0.2402, 0.1578, 0.48], ["C", "2a", 0.3107, 0.5217, 0.8329], ["C", "2a", 0.3469, 0.1182, 0.7561], ["C", "2a", 0.3884, 0.9675, 0.6537], ["C", "2a", 0.3915, 0.5693, 0.9437], ["C", "2a", 0.4029, 0.0517, 0.5158], ["H", "2a", -0.0045, 0.0664, 0.2992], ["H", "2a", 0.0081, 0.8804, 0.8636], ["H", "2a", 0.0259, 0.1052, 0.022], ["H", "2a", 0.0371, -0.0186, 0.6661], ["H", "2a", 0.0779, 0.3774, 0.5528], ["H", "2a", 0.1354, 0.0564, 0.4719], ["H", "2a", 0.1481, 0.3268, 0.924], ["H", "2a", 0.1505, 0.7413, 0.3925], ["H", "2a", 0.177, 0.8225, 0.096], ["H", "2a", 0.2481, 0.6011, 0.2721], ["H", "2a", 0.2514, 0.2235, 0.3826], ["H", "2a", 0.276, 0.9506, 0.2229], ["H", "2a", 0.2955, 0.4142, 0.5811], ["H", "2a", 0.2886, 0.8592, 0.6533], ["H", "2a", 0.3353, 0.0554, 0.8541], ["H", "2a", 0.3526, 0.5845, 0.7407], ["H", "2a", 0.3529, 0.5117, 0.0383], ["H", "2a", 0.4269, 0.9424, 0.4422], ["H", "2a", 0.4535, 0.218, 0.7612], ["H", "2a", 0.4975, 0.6677, 0.9443], ["H", "2a", 0.5069, 0.8955, 0.6818], ["H", "2a", 0.5125, 0.1478, 0.5129], ["O", "2a", 0.0239, 0.0178, 0.8667], ["O", "2a", 0.0311, 0.1525, 0.1135]], "relaxed_in": "r²SCAN+rVV10", "before_relaxation": {"source": "a measured one from the Crystallography Open Database", "space_group": "P2_1", "cell": {"a": 7.933, "b": 7.193, "c": 10.379, "beta": 90.39}, "sites": [["C", "2a", 0.0091, 0, 0.199], ["C", "2a", 0.0238, 0.1024, 0.7377], ["C", "2a", 0.1426, 0.7048, 0.2847], ["C", "2a", 0.1561, 0.3934, 0.8273], ["C", "2a", 0.1612, 0.8714, 0.1944], ["C", "2a", 0.1787, 0.2329, 0.7271], ["C", "2a", 0.1945, 0.3117, 0.5889], ["C", "2a", 0.2393, 0.1662, 0.4876], ["C", "2a", 0.3037, 0.5246, 0.8348], ["C", "2a", 0.3413, 0.1238, 0.7583], ["C", "2a", 0.3835, 0.9756, 0.6575], ["C", "2a", 0.3921, 0.5588, 0.9401], ["C", "2a", 0.3991, 0.0601, 0.5236], ["H", "2a", 0.0027, 0.0527, 0.288], ["H", "2a", 0.012, 0.9108, 0.8568], ["H", "2a", 0.033, 0.1138, 0.0381], ["H", "2a", 0.0343, 0.0012, 0.6722], ["H", "2a", 0.0863, 0.3708, 0.5642], ["H", "2a", 0.1447, 0.0775, 0.4783], ["H", "2a", 0.1452, 0.334, 0.914], ["H", "2a", 0.1482, 0.7483, 0.3751], ["H", "2a", 0.1759, 0.8261, 0.1051], ["H", "2a", 0.2374, 0.6178, 0.2709], ["H", "2a", 0.2555, 0.2284, 0.4035], ["H", "2a", 0.2636, 0.9422, 0.2188], ["H", "2a", 0.2822, 0.4097, 0.589], ["H", "2a", 0.294, 0.8797, 0.6565], ["H", "2a", 0.3288, 0.0629, 0.8433], ["H", "2a", 0.3354, 0.5873, 0.7581], ["H", "2a", 0.3641, 0.4987, 0.0186], ["H", "2a", 0.4188, 0.9602, 0.4599], ["H", "2a", 0.4365, 0.2123, 0.7649], ["H", "2a", 0.4839, 0.6436, 0.9376], ["H", "2a", 0.491, 0.9142, 0.6814], ["H", "2a", 0.4969, 0.1455, 0.5217], ["O", "2a", 0.0229, 0.0207, 0.8638], ["O", "2a", 0.0314, 0.1516, 0.1115]]}}, "measured": ["Measured at 100 K: a = 7.933 Å, b = 7.193 Å, c = 10.379 Å and β = 90.39° (Journal of the American Chemical Society, 2013; COD 4119385). The relaxed volume is 4.8% smaller. In the measured cell, the relaxed fractional coordinates put every atom but H within 0.11 Å of its measured place, and every H within 0.26 Å. A measured place of H is often rough, above all where it was found with X-rays, which hardly see H and put it too near the atom that it is bonded to."], "notes_on_the_results": {"notes": ["DFT reaches this structure both by itself and after a learned potential has taken the relaxation's first steps. No distortion of lower symmetry was looked for, except any that an order of spins or orbitals brings, so the crystal may be unstable against one.", "The strongest bonds, judged by their lengths, form separate C₁₃H₂₂O₂ groups, and the shortest contact between those is H–O at 1.67 Å. Between atoms other than H it is O–O at 2.64 Å.", "No moments survive from a start with parallel spins.", "The band gap is direct, at the zone-boundary point k = (0.5, 0, −0.5). Here k is in the reciprocal axes of the conventional cell."]}, "run_times": {"relaxation_and_ground_state": ["The learned potential PET-MAD, first guess at the structure, which DFT may not use (74 atoms): 42 s on 4 vCPUs (Intel Xeon).", "r²SCAN+rVV10 single point, 2 runs (74 atoms, 18 k-points, spin-polarised): 17 to 33 s each on 16 vCPUs (Intel Xeon).", "r²SCAN+rVV10 relaxation, 4 runs (74 atoms): from 34 s (72 k-points, 2 steps) to 43 s (18 k-points, 12 steps) on 16 vCPUs (Intel Xeon), summing to 2.5 min.", "r²SCAN+rVV10 single point with band energies, 2 runs (74 atoms, 24 k-points): 9 s (bands at 17 k-points) and 38 s (bands at 55 k-points) on 16 vCPUs.", "Together these used 68 vCPU-minutes."]}}